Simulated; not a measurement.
{"formula": "RbEuW2O8", "space_group": "C2/c", "property": "refractive index and optical absorption", "method": {"name": "r²SCAN by independent particles, moved to HSE06's gap, without excitons, local fields, phonons or spin–orbit coupling", "program": "dft", "known_error": "We have no test on magnets, and in our tests on 54 other crystals with direct gaps over 1.2 eV, it missed the refractive index measured below the gap by 3% on average."}, "notes": ["Spin–orbit coupling, which is left out, splits a partly filled f shell, and may change the gap and this spectrum markedly.", "The onsets share the error of HSE06's gap. We have no test on trivalent europium, whose empty 4f level may set the gap, and in our tests on three chalcogenides of divalent europium, whose gaps start from 4f levels, HSE06 was 1 to 1.5 eV narrower than the measured gap.", "The remaining notes are on the crystal's structure and ground state.", "r²SCAN puts Eu's filled 4f levels too high, which narrows the gap of a compound of divalent Eu or closes it, and its volume can be 5% too small. It also binds trivalent Eu too weakly, by about 0.6 eV for each Eu atom beyond its usual error, in our test against measurement.", "Beside the open 4f shell of trivalent Ce, Eu or Yb, the gap in r²SCAN usually opens at the 4f levels, and was 4 to 8 times too narrow in our tests on five oxides.", "r²SCAN can choose the wrong magnetic order, or give one to a crystal that really has none."], "caution": "Some of these results are doubtful; see the notes after them.", "structure": {"cell": {"a": 10.733, "b": 10.59, "c": 7.627, "beta": 130.47}, "sites": [["Rb", "4e", 0, 0.1978, 0.25], ["Eu", "4e", 0, 0.772, 0.25], ["W", "8f", 0.1938, 0.4991, 0.7319], ["O", "8f", 0.0246, 0.3937, 0.9736], ["O", "8f", 0.1305, 0.0778, 0.6943], ["O", "8f", 0.1879, 0.4297, 0.4374], ["O", "8f", 0.2287, 0.1566, 0.1344]], "relaxed_in": "r²SCAN", "starting_structure": "a calculated one from the Materials Project"}, "values": {"refractive_index_at_long_wavelengths": 1.99, "electronic_permittivity": 3.94, "refractive_index_at_589_nm": 2.03, "refractive_index_at_589_nm_by_polarisation": {"at 29° from c": 2.0, "at 21° from a": 2.04, "at 17° from b": 2.06}, "birefringence_at_long_wavelengths": 0.049, "birefringence_at_589_nm": 0.057, "abbe_number": 27, "onset_of_direct_absorption_at_1_per_μm_eV": 3.36, "onset_above_band_gap_eV": 0.04, "onset_of_direct_absorption_at_10_per_μm_eV": 3.68, "direct_absorption_at_589_nm_per_μm": 0, "efficiency_of_an_ideal_solar_cell_0.5_μm_thick_by_direct_absorption_percent": 1.9}, "ground_state": {"method": "r²SCAN", "program": "dft", "energy_above_hull_meV_per_atom": 0, "magnetic_order": "antiferromagnetic"}, "notes_on_the_results": {"notes": ["Every transition is moved up by 2.78 eV, which makes the least direct gap 3.34 eV, as in HSE06. That is also its band gap, to within 0.02 eV.", "The transition across r²SCAN's least direct gap is forbidden or nearly so: its Kane energy 2|p|²/m is under 0.01 eV. No transition at that point up to 3.0 eV higher has a mean Kane energy of 1 eV.", "Some polarisation reaches 1 per μm at 3.34 eV, and at 3.54 eV all of them do, a spread of 0.21 eV. The first polarisation lies at 44° from a and the last at 27° from c, 89° apart.", "Up to 10 eV, the mean ε₂, smoothed by 0.1 eV, has peaks of 1.2 at 3.7 eV and 7.6 at 8.2 eV.", "The shift exceeds the gap that it corrects, so the strength of the absorption near the edge is uncertain. Where that absorption is strong, the index is uncertain too, even at long wavelengths. In a magnet one shift for all transitions is crude, and those within an ion's own shell, which colour many such crystals, are missing. If p, d or f levels of W form a band edge, spin–orbit coupling mixes them, which can brighten a weak or forbidden transition, though not one that parity forbids, and can shrink the spread between polarisations. r²SCAN misplaces the f levels of Eu, so the transitions from or to them are unreliable.", "The remaining notes are on the crystal's structure and ground state.", "Its Eu has a moment of about 6 μB, which marks it as trivalent, or nearly so. The real trivalent ion has no moment in its ground state, since its orbital moment, which is left out here, cancels its spin. r²SCAN also puts its one empty majority-spin 4f level at or just above the Fermi level, which closes any real gap or makes it far too narrow."]}, "run_times": {"this_property": ["HSE06 single point with band energies (48 atoms, 12 k-points, bands at 6 k-points, spin-polarised): 9.9 min on 32 vCPUs (Intel Xeon).", "r²SCAN single point with independent-particle optics (48 atoms, 64 k-points, 434 bands, k·p interpolation between the k-points, spin-polarised): 11 min on 16 vCPUs (Intel Xeon).", "r²SCAN single point with independent-particle optics, with its SCF unconverged (48 atoms, 64 k-points, 1 k-point for the optics, 149 empty bands, spin-polarised): 13 min on 16 vCPUs (Intel Xeon).", "r²SCAN single point with independent-particle optics (48 atoms, 64 k-points, 1 k-point for the optics, 149 empty bands, spin-polarised): 25 min on 32 vCPUs (Intel Xeon).", "Together these used 25 vCPU-hours."]}}